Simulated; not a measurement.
{"title": "A matched pair for the selective deposition of Co: CoCp(CO)₂, with BuSH as the inhibitor, on Co(0001) and on SiO₂", "precursor": "CoCp(CO)₂ [dicarbonyl(cyclopentadienyl)cobalt]", "inhibitor": "BuSH [butanethiol]", "co-reactant": "H₂ [hydrogen]", "series": ["Selective deposition: each precursor, after BuSH [butanethiol], on two surfaces. The first is bare Co(0001), and the second is amorphous SiO₂ with 4.1 OH per nm²", "Selective deposition: CoCp(CO)₂ [dicarbonyl(cyclopentadienyl)cobalt], after each inhibitor, on two surfaces. The first is bare Co(0001), and the second is amorphous SiO₂ with 4.1 OH per nm²"], "method": "Plane-wave PAW DFT, on periodic slabs. Learned potentials quenched any glass and proposed the poses and paths, and r²SCAN+rVV10 refined the lowest, so it gives the structures, bond lengths and charges. The other functionals' energies are single points on those structures, with hybrids only where the slab has a gap. A lower pose or path may exist, and only a few sorts of first reaction were searched. On a layer those were up to three sorts at what is left of the surface, and one attack on the inhibitor.", "known_errors": "Such calculations failed our test of whether they predict a measured selectivity. A kinetic rule, which we fixed beforehand, turned their energies into a call of growth on one surface, on the other, or with no selectivity. It was right for 22 of 50 published cases (44%), where always saying “no selectivity” is right for 25. Of the 25 selective cases it got 6 and had 3 backwards, and it called 9 of the other 25 selective. Where all the functionals agreed it was right for 19 of 38. On 24 further cases it got 11, as does that same guess. This tests the slabs, the energies and that rule together, and says nothing of any one energy's accuracy. The simpler comparisons of rates that are given here weren't tested themselves, and neither they nor the methods' agreement should be read as a forecast of whether or where a film grows. Each surface is one small, ideal patch, which is taken to stay as it is. A rate is that of the most reactive site that was found, however scarce, so a face with few such sites can seem as reactive as one with many. Steps, grain boundaries, dirt, later reactions, the precursor's decomposition in the gas and the growth of nuclei are left out, so a ratio of first steps' rates isn't a film's selectivity. This method's transition states missed our check against measurements: r²SCAN+rVV10 put 18 of 19, mostly of small molecules on silicon and metals, lower against the gas than experiments do, and was off by 0.38 eV on average (76% of their mean size, or 3.7 decades in a rate at 250 °C), and rev-vdW-DF2 by 0.30 eV (59%). A second check judged r²SCAN+rVV10's mean errors by pass marks that we fixed beforehand. Its measurements are mostly of small molecules, and its desorptions mostly of weakly bound ones, near 200 K. The 55 free-energy barriers to desorption from metals were 22% off, mostly too high, which passes, but is no better than guessing one value for all (rev-vdW-DF2 was 30% off, mostly too low, and misses). Without Au and Ag r²SCAN+rVV10's error is 32%, which would miss. The 31 on bare oxides and graphite were 18% off, which passes (rev-vdW-DF2 was 29% off, and misses). The 20 prefactors of desorption were 1.5 decades off, mostly too high, which only just passes, but is no better than guessing one value for all. The 16 free-energy barriers to a first reaction on metals were 26% off, mostly too low, which misses (rev-vdW-DF2 was 26% off, mostly too low, and misses). The 14 free-energy barriers to a layer's decomposition on metals were 51% off, mostly too high, which misses, and is no better than guessing one value for all (rev-vdW-DF2 was 50% off, and misses). The worst was four times too high, in a perfect layer that left its fragments no free site, and 3 more layers gave no value. The 10 chances that a precursor reacts at a collision were 4.2 decades off, too high in 8, which misses, and is no better than guessing one value for all (rev-vdW-DF2 was 4.0 decades off, too high in 8, and misses). About half of those references are our estimates from the dose that saturates a face, whereas the calculation is for its best site. The 12 chances that H₂ or CH₄ reacts at a collision with a metal were 1.6 decades off, too high in 12, which passes (rev-vdW-DF2 was 1.0 decades off, too high in 10, and passes). The 43 full layers' densities were 27% off, which misses. On metals the outcome was right for 42 of 43 molecules that react on heating, and 18 of 27 that leave whole, which misses. Another 5 of its slowest cases hadn't ended. No rate was checked for a precursor of Mo, Ru or Hf, on a native oxide, or for any precursor on a layer. The SiO₂ slab isn't in its lowest form. The values here count from the slab as it was prepared, unless they say otherwise.", "definitions": "Energies are electronic ones, in eV, with no zero-point term. A binding energy, a top and a reaction energy count from the surface and the molecule apart, and are negative where they lie lower. A reaction's top is its highest saddle, or what stands in for one, and its products may lie higher still. Its barrier is that top above the whole molecule's bound state, as it's given. No barrier was searched between that state and the gas or a path's start, so the desorption barrier is taken as the binding's size. A reaction's values are those of the site where its path was followed, and its product may lie lower at another. A table of the fastest reaction's rates takes each method's own fastest at each temperature. But on a layer each reaction's way in from the gas was followed too, and gives the top where it's the harder step. A layer's loss counts from the intact layer, with any co-reactant apart. It's that of one of the better-held molecules, so a weaker one may go sooner, and the last ones later. A method that has no value for it is given r²SCAN+rVV10's in the fates. Those and the uptakes are a freshly dosed layer's, before any co-reactant. A star marks what is bound to the surface, and ·H a molecule or ligand that has taken up a hydrogen.", "rates": {"about": "Rates are by transition-state theory, from each named method's energies on r²SCAN+rVV10's structures, with a value for each temperature. The spread is the range of the methods' logarithms. rev-vdW-DF2 and optB88-vdW are close kin, so their agreement shows little. Gases are ideal, with their translation, rigid rotation, symmetry number and spin. Calculated vibrations are r²SCAN+rVV10's harmonic ones, of the whole molecule and of the surface's light atoms that it engages. A small imaginary one counts as real, and any under 50 cm⁻¹ is raised to that. Estimated vibrations come from a rule of ours, which turns a gas's rigid motions into soft vibrations and is fitted to calculated ones, so their prefactors are only typical ones. On 919 calculated states, most of them outside that fit, it misses the free energy's thermal part by 12% on average (about 13-fold in a rate at 280 °C), and by far more with bulky ligands, so it's shifted to match a like calculated state where there is one. For a bulky precursor that is bonded or reacting on an insulator's layer, that shift instead comes from fits of ours to how tightly its structure is held, made on about 4,000 calculated states. With each face left out in turn, they miss those states' thermal part by 5% on average (about threefold in a rate at 250 °C). They're less sure in the most crowded states, and at a top that is no saddle. On a conductor's layer the same fits are used, and are less sure, since they were made on insulators. They're corrected there by half of their mean miss on the clean face, for that precursor or else for others. Every site is taken to cover 0.2 nm², to match the calculated one, to ignore its neighbours and to trap each molecule that strikes it while it's empty. Desorption follows from that by detailed balance. “At once” marks a constant over kT/h, about 10¹³ s⁻¹, where this theory fails and no spread is given. A reaction's rate is how fast an unreacted site is converted for good, if that were its only reaction. A product can fall back until its by-product leaves, or until a further step uses it up, which is assumed to take a second. Only the time that a site spends unreacted is counted, so a rate can exceed that step's. A layer's group that leaves as a molecule counts as lost only once it's in the gas. An H atom that splits off an arriving molecule on a metal is assumed not to return. The rate includes the wait for a molecule, so it can't exceed the collisions, and methods that all reach that limit may still differ on the barrier. Tunnelling, other conformers and a weakly bound molecule's free gliding are left out, so the spread isn't the whole error. These are single steps on an ideal face, and not rates of growth.", "celsius": [150, 250, 350], "pressures_Pa": {"precursor": 10, "inhibitor": 100, "co-reactant": 100}}, "surfaces": {"Co(0001)": {"is": "bare Co(0001)", "work_function_eV": {"r²SCAN+rVV10": 5.11}}, "SiO₂": {"is": "amorphous SiO₂ with 4.1 OH per nm²", "note": "This is one patch of 1.5 nm² of one glass, whose sites differ from each other and from other patches'. It has strained small rings, and hollows about 5 Å deep.", "slab's_band_edges_from_the_vacuum_eV": {"r²SCAN+rVV10": {"highest_filled": -8.15, "lowest_empty": -1.93}, "HSE06-D3(BJ)": {"highest_filled": -9.09, "lowest_empty": -1.75}}}}, "precursor_on_the_clean_surfaces": {"Co(0001)": {"cell": "0.84 nm², 64 atoms before the gas, 3×3 k-points and 540 eV", "whole_molecule": {"held_by": "6 bonds between its C and the face's Co, 3 bonds between its Co and the face's Co and 2 bonds between its O and the face's Co", "shortest_distances_Å": {"its C to the face's Co": 2.03, "its Co to the face's Co": 2.49, "its O to the face's Co": 2.12}, "its_most_stretched_bond": "Co–C, by 9%", "bader_charge_of_the_bound_molecule_e": -1.04, "binding_energy_eV": {"r²SCAN+rVV10": -2.72, "rev-vdW-DF2": -2.54, "optB88-vdW": -2.44, "spread": "0.28 eV (10%)"}, "vibrations": "calculated", "desorption": {"log10_prefactor_per_second_at_250_C": 18.9, "log10_rate_constant_per_second": {"r²SCAN+rVV10": [-13.2, -7.0, -2.9], "rev-vdW-DF2": [-5.3, -1.5], "optB88-vdW": [-9.9, -4.4, -0.7]}}}, "fastest_reaction_by_r²SCAN+rVV10_at_250_C": {"equation": "CoCp(CO)₂ → Co(C₅H₅)(CO)* + CO*", "sort": "scission of its Co–CO bond", "lengths_at_its_top_Å": {"Co–C, parting": 2.41}, "bader_charge_of_the_gas's_atoms_at_its_end_e": -0.78, "reaction_energy_eV": {"r²SCAN+rVV10": -3.14, "rev-vdW-DF2": -2.72, "optB88-vdW": -2.74, "spread": "0.42 eV (13%)"}, "vibrations": "calculated and estimated", "log10_prefactor_per_second_at_250_C": 13.3}, "other_reactions": [{"equation": "CoCp(CO)₂ → Co(CO)₂* + C₅H₅*", "doubts": ["Some of these results are doubtful; see the notes after them."], "r²SCAN+rVV10": {"reaction_energy_eV": -2.86}, "notes_on_the_results": {"doubts": ["At 250 °C its product mostly falls back.", "Its top has no imaginary vibration among the atoms that were moved, so it's very flat, or needs more of the face to move.", "One of its bonds parts where no saddle was located, so its saddle is that of another stage."]}}, {"equation": "CoCp(CO)₂ → C₇H₄CoO₂* + H*, by C–H scission", "doubts": ["Some of these results are doubtful; see the notes after them."], "r²SCAN+rVV10": {"reaction_energy_eV": -2.42}, "notes_on_the_results": {"doubts": ["In its product's settled form a further bond (Co–C) is 50% longer than in the gas, and so has all but parted.", "Its reaction energy is that of a lower form of the product, to which no way was calculated."]}}]}, "SiO₂": {"cell": "1.45 nm², 101 atoms before the gas, 1×1 k-points and 540 eV", "whole_molecule": {"held_by": "1 hydrogen bond between its O and the face's H", "shortest_distances_Å": {"its O to the face's H": 2.02}, "bader_charge_of_the_bound_molecule_e": 0.07, "binding_energy_eV": {"r²SCAN+rVV10": -0.98, "rev-vdW-DF2": -0.83, "optB88-vdW": -1.13, "HSE06-D3(BJ)": -0.95, "ωB97M-V": -1.0, "spread": "0.30 eV (31%)"}, "vibrations": "calculated", "desorption": {"log10_prefactor_per_second_at_250_C": 17.5, "log10_rate_constant_per_second": {"r²SCAN+rVV10": [7.2, 9.2, 10.5], "rev-vdW-DF2": [9.1, 10.7, 11.8], "optB88-vdW": [5.5, 7.8, 9.3], "HSE06-D3(BJ)": [7.6, 9.5, 10.8], "ωB97M-V": [7.0, 9.1, 10.4], "spread": [3.6, 2.9, 2.5]}}}, "fastest_reaction_by_r²SCAN+rVV10_at_250_C": {"equation": "O–H* + CoCp(CO)₂ → O–Co(CO)₂* + CpH", "doubts": ["Some of these results are doubtful; see the notes after them."], "sort": "exchange of its C₅H₅ with the face's O–H", "lengths_at_its_top_Å": {"O–H, parting": 3.62, "H–C, forming": 1.1, "Co–O, forming": 2.19}, "vibrations": "calculated", "log10_prefactor_per_second_at_250_C": 13.1, "notes_on_the_results": {"doubts": ["Another proposed path, which might be lower, came to nothing in DFT."]}}, "other_reactions": [{"equation": "CoCp(CO)₂ → Co(C₅H₅)(CO)* + CO"}]}}, "inhibitor_on_the_clean_surfaces": {"Co(0001)": {"cell": "0.84 nm², 64 atoms before the gas, 3×3 k-points and 510 eV", "whole_molecule": {"held_by": "2 bonds between its S and the face's Co", "shortest_distances_Å": {"its S to the face's Co": 2.2}, "bader_charge_of_the_bound_molecule_e": -0.09, "binding_energy_eV": {"r²SCAN+rVV10": -1.6, "rev-vdW-DF2": -1.4, "optB88-vdW": -1.4, "spread": "0.20 eV (13%)"}, "vibrations": "calculated", "desorption": {"log10_prefactor_per_second_at_250_C": 18.0, "log10_rate_constant_per_second": {"r²SCAN+rVV10": [-0.2, 3.3, 5.6], "rev-vdW-DF2": [2.2, 5.2, 7.3], "optB88-vdW": [2.2, 5.2, 7.2], "spread": [2.4, 1.9, 1.7]}}}, "fastest_reaction_by_r²SCAN+rVV10_at_250_C": {"equation": "BuSH → SBu* + H*, by S–H scission", "sort": "scission of its S–H bond", "lengths_at_its_top_Å": {"S–H, parting": 1.42}, "bader_charge_of_the_gas's_atoms_at_its_end_e": -0.77, "vibrations": "calculated", "log10_prefactor_per_second_at_250_C": 12.4}}, "SiO₂": {"cell": "1.45 nm², 101 atoms before the gas, 1×1 k-points and 540 eV", "whole_molecule": {"held_by": "2 hydrogen bonds between its S and the face's H", "shortest_distances_Å": {"its S to the face's H": 2.17}, "bader_charge_of_the_bound_molecule_e": 0.09, "binding_energy_eV": {"r²SCAN+rVV10": -0.94, "rev-vdW-DF2": -0.9, "optB88-vdW": -1.14, "HSE06-D3(BJ)": -1.03, "ωB97M-V": -0.94, "spread": "0.24 eV (26%)"}, "vibrations": "calculated", "desorption": {"log10_prefactor_per_second_at_250_C": 17.4, "log10_rate_constant_per_second": {"r²SCAN+rVV10": [7.6, 9.5, 10.8], "rev-vdW-DF2": [8.1, 9.9], "optB88-vdW": [5.2, 7.5, 9.1], "HSE06-D3(BJ)": [6.5, 8.6, 10.0], "ωB97M-V": [7.6, 9.5, 10.8]}}}, "fastest_reaction_by_r²SCAN+rVV10_at_250_C": {"equation": "OH* + BuSH → SBu* + H₂O", "sort": "condensation of its S–H with the face's O–H group", "lengths_at_its_top_Å": {"S–H, parting": 1.68, "Si–O, parting": 1.74, "H–O, forming": 1.16, "Si–S, forming": 2.47}, "desorption_barrier_of_the_by_product_eV": {"r²SCAN+rVV10": 0.2, "rev-vdW-DF2": 0.06, "optB88-vdW": 0.13, "HSE06-D3(BJ)": 0.06, "ωB97M-V": 0.17, "spread": "0.14 eV (70%)"}, "vibrations": "calculated", "log10_prefactor_per_second_at_250_C": 11.9}, "other_reactions": [{"equation": "BuSH → SBu* + H*, by S–H scission, opening one of the face's Si–O bonds", "notes_on_the_results": {"doubts": ["At 250 °C its product mostly falls back.", "A path with a saddle 0.12 eV lower was passed over, for its poorer product or its other stages."]}}]}}, "inhibitor_layers": {"Co(0001)": {"form": "a layer of C₄H₉S from BuSH, held by S–Co bonds (BuSH → C₄H₉S* + ½ H₂)", "molecules_in_the_cell": 9, "molecules_per_nm2": 6.1, "height_Å": 7.9, "bonds_to_the_face": {"S–Co": {"for_each_molecule": 2.9, "mean_Å": 2.28}}, "share_of_the_face_hidden_from_above": 0.99, "widest_opening_from_above_Å": 0.3, "widest_opening_with_one_missing_Å": 2.7, "energy_of_adding_the_first_eV": {"rev-vdW-DF2": -1.96, "optB88-vdW": -1.96}, "loss_by_heat": {"equation": "C₄H₉S* → C₄H₉* + S*", "doubts": ["Some of these results are doubtful; see the notes after them."], "reaction_energy_eV": {"r²SCAN+rVV10": 0.88, "rev-vdW-DF2": 0.88, "optB88-vdW": 0.83, "spread": "0.05 eV (6%)"}, "vibrations": "calculated and estimated", "log10_rate_of_crossing_its_top_per_molecule_per_second": {"r²SCAN+rVV10": [2.0, 4.1, 5.6], "rev-vdW-DF2": [2.6, 4.6, 6.0], "optB88-vdW": [2.8, 4.8, 6.1], "spread": [0.8, 0.7, 0.5]}, "notes_on_the_results": {"doubts": ["By r²SCAN+rVV10 at 250 °C its product mostly falls back, so its rate of crossing is an upper limit on its decomposing by this path.", "In C₄H₉S* → C₄H₉* + S* nothing was followed to the gas. Its products lie where the path ended, which may be far above their lowest places. So the molecule may decompose nearly as fast as it crosses that top."]}}, "loss_by_H₂": {"equation": "C₄H₉S* + H₂ → BuSH + H*", "doubts": ["Some of these results are doubtful; see the notes after them."], "reaction_energy_with_the_by_product_in_the_gas_eV": {"r²SCAN+rVV10": 1.58, "rev-vdW-DF2": 1.6, "optB88-vdW": 1.83, "spread": "0.25 eV (16%)"}, "vibrations": "calculated", "log10_rate_per_molecule_per_second": {"r²SCAN+rVV10": [-9.8, -6.8, -5.0], "rev-vdW-DF2": [-10.1, -7.1, -5.3], "optB88-vdW": [-12.5, -8.4, -5.8], "spread": [2.7, 1.6, 0.8]}, "notes_on_the_results": {"doubts": ["Its saddle is very loose, or another motion's.", "This is of H₂'s binding. No bound state of the whole molecule was found."]}}}, "SiO₂": {"form": "a layer of C₄H₉S from BuSH, held by S–Si bonds, in place of some of the face's OH (BuSH + OH* → C₄H₉S* + H₂O)", "molecules_in_the_cell": 5, "molecules_per_nm2": 3.4, "height_Å": 3.5, "bonds_to_the_face": {"S–Si": {"for_each_molecule": 1.0, "mean_Å": 2.11}}, "share_of_the_face_hidden_from_above": 0.94, "widest_opening_from_above_Å": 1.6, "widest_opening_with_one_missing_Å": 2.4, "face's_protons_left_in_the_cell": {"O–H": 1}, "energy_of_adding_the_first_eV": {"r²SCAN+rVV10": 0.24, "rev-vdW-DF2": 0.19, "optB88-vdW": 0.06, "HSE06-D3(BJ)": 0.06, "ωB97M-V": 0.2, "spread": "0.18 eV (75%)"}, "notes_on_the_results": {"doubts": ["By r²SCAN+rVV10 this form wouldn't be taken up in 100 s at 100 Pa and then stay for a second, between 100 and 300 °C, so the layer may not form.", "At 200 °C, with the inhibitor at 100 Pa and what it gives off at 0.1 Pa, this layer's free energy is about 1.7 eV a cell above that of the clean face, by r²SCAN+rVV10 and a lone molecule's thermal terms. So it would fill only with more of the inhibitor, or less of that gas."]}}}, "precursor_on_a_full_layer": {"Co(0001)": {"note": "These take the layer as given, though r²SCAN+rVV10 doesn't show it to stay at 150 or 250 or 350 °C.", "cell": "1.47 nm², with 238 atoms in the slab and its layer, 2×2 k-points and a cutoff of 540 eV", "not_searched": ["The clean face's reaction CoCp(CO)₂ → C₇H₄CoO₂* + H*, by C–H scission wasn't searched here.", "The products of scission of its Co–CO bond didn't keep their bonds as DFT relaxed them."], "whole_molecule": {"held_by": "no bond or hydrogen bond, going by distances", "shortest_distances_Å": {"its H to an inhibitor's H": 2.35}, "height_of_its_Co_above_the_undisturbed_layer's_highest_heavy_atom_Å": 3.4, "bader_charge_of_the_bound_molecule_e": 0.0, "binding_energy_eV": {"r²SCAN+rVV10": -0.36, "rev-vdW-DF2": -0.3, "optB88-vdW": -0.46, "spread": "0.16 eV (44%)"}, "vibrations": "estimated", "desorption": {"log10_rate_constant_per_second": {"r²SCAN+rVV10": ["at once", "at once", "at once"], "rev-vdW-DF2": ["at once", "at once", "at once"], "optB88-vdW": ["at once", "at once", "at once"]}}}}, "SiO₂": "It wasn't calculated, since this layer isn't shown to stay at any of these temperatures, by any of the methods."}, "precursor_on_a_layer_with_one_molecule_missing": {"SiO₂": "It wasn't calculated, since this layer isn't shown to stay at any of these temperatures, by any of the methods."}, "comparison": {"about": "These are calculated steps on ideal slabs, and no forecast of whether or where a film grows, even where the methods agree. A rule that we built on such steps called 22 of 50 published cases of selective deposition rightly (44%), where always saying “no selectivity” gets 25. What follows comes from the same states as the rates above. The precursor's uptake is how often an empty site gains it for at least a second. Where the bound molecule stays that long, every collision is assumed to count, less any that a calculated saddle before that state turns back. Otherwise it's the collisions times the chance of its likeliest reaction that leaves its central atom there. It has a range where a product can fall back or carry that atom off, or where the whole molecule, if it ignored its neighbours, would fill most sites but leaves within a second, as the further step that uses that state up takes a second or no time. Where r²SCAN+rVV10 has a by-product leave within that second, its calculated exit is the further step, and gives no range. By our own criterion the inhibitor stays where a lone molecule takes the layer's form within 100 s at 100 Pa, and then can't return to the gas within a second. A form that loses an H to a metal, or an acidic one to a bare metallic nitride's N or a metal's adsorbed O (whose hop to the metal is assumed), stays instead unless it's over 0.2 eV uphill in free energy, with that H adsorbed or gone as H₂ at 0.1 Pa, and always where we lack the H's energy. The layer is then taken to be complete, unless heat removes one of its molecules, or takes one over the top of a scission on a metal (other than a β hydrogen's), within a second, which may only thin it, and the precursor then has no rate. Nor has it where a form that wouldn't last crosses such a top, or loses one of two fragments other than H, sooner than it returns to the gas. Otherwise, where no form stays the surface is taken to be clean, though a few molecules may still break there, and where only another form does, whose layer wasn't calculated, the precursor has no rate. A layer is full by our own cut-off on what a further molecule gains, and a missing molecule's site is as it was before the inhibitor came. Further bonds, cross-links and reactions of a molecule's leftover ligands are left out, and only a few sorts of loss were searched. A form that has given off a by-product is assumed not to return, though on a hydroxylated oxide it might, by taking a neighbouring OH's proton.", "the_inhibitor's_fate": {"Co(0001)": {"r²SCAN+rVV10": ["thins or decomposes", "thins or decomposes", "thins or decomposes"], "rev-vdW-DF2": ["thins or decomposes", "thins or decomposes", "thins or decomposes"], "optB88-vdW": ["thins or decomposes", "thins or decomposes", "thins or decomposes"]}, "SiO₂": {"r²SCAN+rVV10": ["reacts too slowly to stay", "reacts too slowly to stay", "reacts too slowly to stay"], "rev-vdW-DF2": ["reacts too slowly to stay", "reacts too slowly to stay", "reacts too slowly to stay"], "optB88-vdW": ["reacts too slowly to stay", "reacts too slowly to stay", "reacts too slowly to stay"], "HSE06-D3(BJ)": ["reacts too slowly to stay", "reacts too slowly to stay", "reacts too slowly to stay"], "ωB97M-V": ["reacts too slowly to stay", "reacts too slowly to stay", "reacts too slowly to stay"]}}, "log10_of_the_precursor's_uptake_on_Co(0001)_over_that_on_SiO₂": {"without the inhibitor": {"rev-vdW-DF2": [18.4, 15.8, 13.9], "optB88-vdW": [14.1, 12.3, 11.0]}}, "at_250_C": {"the inhibitor": "By r²SCAN+rVV10, on Co(0001) the inhibitor thins or decomposes, and on SiO₂ it reacts too slowly to stay. On Co(0001) heat breaks up a better-held molecule of the layer in very roughly 10^-4 s (C₄H₉S* → C₄H₉* + S*, +0.9 eV), though its fragments may rejoin. What that leaves can differ from the calculated gap.", "without the inhibitor": "By r²SCAN+rVV10, on Co(0001) the precursor binds by 2.7 eV and stays, and is assumed to be taken up at every collision, which is an upper limit, as any barrier on its way in is left out. On SiO₂ the precursor is taken up by reacting (O–H* + CoCp(CO)₂ → O–Co(CO)₂* + CpH), at under 10^-10 s⁻¹. On SiO₂ that reaction may have an easier way than the one that is given, so the rate may be too low. Its calculated uptake is at least tenfold faster on Co(0001) by all 3 methods."}}, "run_times": {"about": "Measured hours of all the calculations that this pair draws on, most of which other records share. A card is a GPU.", "programs": ["dft", "dft", "PET-MAD-S 1.6.0", "PET-OMat-S 1.0.0", "dft-python", "simple-dftd3 1.7"], "r²SCAN+rVV10": {"core_hours": 5150.47}, "rev-vdW-DF2": {"core_hours": 187.54}, "optB88-vdW": {"core_hours": 187.09}, "HSE06-D3(BJ)": {"core_hours": 21.46, "card_hours": 0.13}, "ωB97M-V": {"core_hours": 174.14, "card_hours": 0.25}, "searches, and other runs": {"core_hours": 1238.08, "card_hours": 0.31}}}